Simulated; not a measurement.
{"formula": "La4MgGe2", "space_group": "Cc", "property": "orbital make-up of the electronic states", "method": {"name": "r²SCAN, with Löwdin's projections of the states", "program": "our DFT code", "known_error": "In our tests on 61 crystals, our DFT code and VASP agreed within 0.05 eV on a centre and 1 point on a share nine times in ten, but another choice of orbitals often changes a share by 10 to 60% of itself, and typically moves a centre by 0.1 eV, or by 0.3 for an early metal's d and 0.7 for a metal's p."}, "notes": ["Our DFT code projects the states on free atoms' orbitals, made orthogonal by Löwdin's method, and our own script averages over energy, so counts and shares are approximate.", "A shell's centre is the mean energy of the middle 80% of its filled states, over all its element's atoms, and its marks are the means around their 10% and 90% points. Its count includes its share of the bonds, so a formally empty shell has one too.", "Energies are from the Fermi level, and states are counted down to −12 eV, or −17 for La 5d, Ge 4s and Ge 4p. A shell may have gaps between its marks, so its centre is a mean and needn't be a level. Weight in a distant band can pull a mark far out, and the centre too.", "Densities of states are of both spins, and are converged to about 5%, except beside narrow peaks and in dips. Those at the Fermi level are averaged over about 0.1 eV, so beside a steep edge they take in its tail.", "The rest of the states lies in shells that aren't named, such as most elements' outer s, or in no orbital, as between the atoms. Most metals' empty p shells aren't projected on, so their neighbours' counts and shares take in part of that weight.", "The d shell of La is wide enough to take in part of the neighbours' states, so its weight in the filled states and at the Fermi level can be too high.", "The f shell of La is empty in the free atom, so its count is mixed in from other states, and its weight in the filled states and at the Fermi level depends much on the projection."], "values": {"filled_shells": {"La 5d": {"electrons_per_atom": 2.3, "centre_eV": -1.46, "lower_mark_eV": -4.7, "upper_mark_eV": -0.2}, "La 4f": {"electrons_per_atom": 0.1, "centre_eV": -1.15, "lower_mark_eV": -3.3, "upper_mark_eV": -0.2}, "Ge 4s": {"electrons_per_atom": 1.4, "centre_eV": -7.94, "lower_mark_eV": -8.2, "upper_mark_eV": -7.2}, "Ge 4p": {"electrons_per_atom": 3.0, "centre_eV": -1.78, "lower_mark_eV": -2.9, "upper_mark_eV": -0.9}}, "states_at_the_fermi_level_per_eV_per_atom": 0.76, "mean_states_per_eV_per_atom_in_ranges_from_the_fermi_level": {"−1.5 to 0 eV": 0.79, "−0.3 to 0 eV": 0.75, "0 to 0.3 eV": 0.89, "0 to 1.5 eV": 1.17}, "shares_at_the_fermi_level_percent": {"La 5d": 76, "Ge 4p": 7, "La 4f": 6, "Ge 4s": 1, "the rest": 11}, "states_at_the_fermi_level_per_eV_per_atom_of_its_element": {"La 5d": 1.01, "La 4f": 0.08, "Ge 4s": 0.019, "Ge 4p": 0.18}}, "structure": {"cell": {"a": 9.734, "b": 12.041, "c": 8.538, "beta": 122.13}, "sites": [["La", "4a", 0, 0.0382, 0], ["La", "4a", 0.0338, 0.4017, 0.226], ["La", "4a", 0.27, 0.3165, 0.7321], ["La", "4a", 0.4049, 0.2179, 0.2669], ["Mg", "4a", 0.284, 0.0564, 0.8886], ["Ge", "4a", 0.1539, 0.1601, 0.3851], ["Ge", "4a", 0.2363, 0.4358, 0.0519]], "relaxed_in": "r²SCAN", "starting_structure": "a calculated one from the Alexandria database"}, "ground_state": {"method": "r²SCAN", "program": "our DFT code", "energy_above_hull_meV_per_atom": 112, "magnetic_order": "none"}, "notes_on_the_results": {"notes": ["Within 1.5 eV of the Fermi level the density of states, per eV and atom and averaged over about 0.1 eV, is highest (2.23) at the upper end of that range. Within 1.5 eV of the Fermi level it is lowest (0.35) at −0.80 eV."]}, "run_times": {"this_property": ["Our DFT code, r²SCAN single point with density of states (14 atoms, 5×5×5 k-mesh, 900-point k-mesh for the density of states): 7.6 min on 16 vCPUs (Intel Xeon)."]}}